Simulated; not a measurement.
{"formula": "LiCa2C3H", "space_group": "P4/mbm", "property": "point defect", "of": {"defect": "Li vacancy"}, "method": {"name": "HSE06 supercell at one k-point, with the atoms held where r²SCAN left them after a search in PBEsol, and corrected for its size", "program": "VASP 6.6.1, with our DFT code for the band gap and the permittivities, and pydefect 0.10.1 for the correction"}, "notes": ["Charges from +3 to −1 were calculated, in a supercell of 56 atoms whose images lie 9.6 Å apart. There, at one mean-value k-point, away from Γ, VASP relaxed 15 defect structures with PBEsol, and then, with r²SCAN, the best at each charge that the defect held. A relaxation stops, often at its first step in the second functional, once it is predicted to gain under 4 meV more in the first or 8 meV in the second, and that gain is counted. One that runs out of steps may have up to 50 meV left. The size correction (after Kumagai and Oba) uses a static permittivity of 13 to 45 by axis.", "A shallow level's depth isn't the hybrid's own, since the model takes its mass and permittivity from the study in r²SCAN.", "The remaining notes are on the crystal's structure and ground state.", "The gap in r²SCAN is typically 20 to 30% too narrow, by our tests."], "values": {"host_band_gap_eV": 2.0, "stable_charges": [0, -1], "transition_levels": [{"charges": "0/-1", "above_valence_band_eV": 0.0, "below_conduction_band_eV": 2.0, "kind": "shallow acceptor"}]}, "structure": {"cell": {"a": 6.792, "c": 3.75}, "sites": [["Li", "2a", 0, 0, 0], ["Ca", "4h", 0.1815, 0.6815, 0.5], ["C", "2d", 0, 0.5, 0], ["C", "4g", 0.3624, 0.8624, 0], ["H", "2b", 0, 0, 0.5]], "relaxed_in": "r²SCAN", "starting_structure": "a measured one from the Crystallography Open Database"}, "ground_state": {"method": "r²SCAN", "program": "our DFT code", "energy_above_hull_meV_per_atom": 0, "magnetic_order": "none"}, "notes_on_the_results": {"notes": ["VASP then ran HSE06 on two of the defect's structures and on the perfect cell, with the atoms held. Those are the states that were stable in r²SCAN or might become so, and the hybrid hasn't tested any other charge. The valence-band top is the perfect cell's highest level, moved by r²SCAN's step from its k-point to the true top, and the gap of 2.0 eV is HSE06's by our DFT code.", "As the Fermi level rises through the gap, the defect's charge goes from 0 to −1. (0/−1) is shallow: no deeper state of its hole was found, and a hydrogen-like model with a calculated band mass of 0.37 free-electron masses binds it by under 0.01 eV. No positive state was found to be stable in the gap.", "Counting from the valence-band top, the study from r²SCAN's energies, in the same gap, has (0/−1) shallow, under 0.01 eV from the valence-band top by a hydrogen-like model.", "At a charge of −1, its 2 nearest H (at first 1.87 Å away) move about 0.05 Å outwards."], "on_the_method": {"known_error": "This sort of defect wasn't checked systematically, but donors' levels deeper than 0.1 eV were 0.3 eV from measured ones on average, and anion vacancies' 0.5 eV."}}, "run_times": {"this_property": ["Our DFT code, r²SCAN single point (14 atoms, 48 k-points): 9 s on 4 vCPUs (Intel Xeon).", "Our DFT code, HSE06 single point with band energies (14 atoms, 54 k-points, bands at 4 k-points): 40 s on 16 vCPUs (Intel Xeon).", "Our DFT code, r²SCAN single point with band energies (14 atoms, 108 k-points, bands at 4 k-points): 13 s on 4 vCPUs (Intel Xeon).", "Our DFT code, r²SCAN DFPT Γ-point phonons, permittivity and Born charges with their ground state (14 atoms, 80 k-points, further k-points of its own for the field's response): 19 s on 16 vCPUs (AMD EPYC).", "Our DFT code, r²SCAN DFPT Γ-point phonons with their ground state (14 atoms, 350 k-points): 35 s on 16 vCPUs (AMD EPYC).", "pydefect, finite-size charge corrections, 21 runs: 2 to 3 s each on 4 vCPUs, summing to 46 s.", "Its runs, timed or not, include those on the perfect crystal, and the semilocal search for the defect's structures."]}}